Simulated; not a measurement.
{"formula": "S", "space_group": "R-3", "property": "relaxed structure and ground state", "method": {"name": "AM05", "program": "VASP 6.6.1", "in_general": "The crystal is relaxed with density functional theory in VASP, a plane-wave PAW code, using AM05, a GGA functional, with spin. DFT starts from a learned potential's guess (PET-MAD or PET-OMat) where that lies near the starting structure, and from the starting structure too where the guess goes far. A few collinear magnetic orders are tried wherever a moment survives, and the relaxation keeps the starting symmetry unless such an order lowers it. All this is at 0 K, for perfectly ordered crystals, without zero-point energy, spin–orbit coupling, a Hubbard U or long-range dispersion forces. VASP gives the energies, forces and stresses, and our own optimiser moves the atoms and the cell, with the stress corrected for the finite cutoff."}, "caution": "Some of these results are doubtful; see the notes after them.", "structure": {"cell": {"a": 14.879, "c": 10.206}, "sites": [["S", "18f", 0.0333, 0.1384, 0.0434]], "relaxed_in": "AM05", "starting_structure": "a measured one from the Crystallography Open Database", "before_relaxation": {"space_group": "R-3", "cell": {"a": 10.818, "c": 4.28}, "sites": [["S", "18f", 0.0428, 0.1882, 0.1055]]}}, "values": {"volume_Å3_per_atom": 108.71, "density_g_per_cm3": 0.49, "band_gap_eV": 2.95, "least_direct_gap_eV": 2.95, "magnetic_order": "none"}, "measured": ["The calculation began from the structure of COD 9012311 (Donohue et al., Journal of the American Chemical Society, 1961, doi:10.1021/ja01479a003)."], "notes_on_the_results": {"notes": ["Relaxed S: space group R-3, 6 atoms in the primitive cell, 108.71 Å³ per atom, 0.49 g/cm³", "Neighbours: S has 2 S at 2.06 Å (103° apart).", "The strongest bonds, judged by their lengths, form separate S₆ groups, and the shortest contact between those is S–S at 6.47 Å.", "DFT ends in this structure from a learned potential's guess, which lay near the starting structure.", "Elemental S couldn't be calculated in AM05, so there is no formation energy.", "Magnetism: no moments survive from a start with parallel spins.", "Band gap (AM05): 2.95 eV, direct, at the zone-boundary point k = (0.5, 0.5, 0). The valence bands are as high at the zone-boundary point k = (0.5, 0, 0.5), to within 0.01 eV. Here k is in the reciprocal axes of the conventional cell."], "on_the_method": {"caveats": ["Its layers, chains or molecules are all but unbound in this functional, so its volume probably depends on where the relaxation stopped."]}}, "run_times": {"this_calculation": ["VASP, AM05 single point (6 atoms, 54 k-points, spin-polarised, light settings): 16 s on 16 vCPUs (Intel Xeon).", "The learned potential PET-OMat, finite-difference Hessian to precondition DFT's relaxation, 6 runs (6 atoms): 10 to 12 s each on 4 vCPUs (Intel Xeon), summing to 64 s.", "VASP, AM05 relaxation, 6 runs (6 atoms): from 2.1 min (2×2×2 k-mesh, 4 steps) to 27 min (3×3×3 k-mesh, 10 steps) on 16 vCPUs, summing to 51 min.", "VASP, AM05 single point with band energies (6 atoms, 3×3×3 k-mesh, bands at 98 k-points): 14 min on 16 vCPUs (AMD EPYC).", "Together these used 17 vCPU-hours."]}}